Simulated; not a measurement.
{"formula": "IrI3", "space_group": "R-3", "property": "relaxed structure and formation energy", "method": {"name": "r²SCAN+rVV10", "program": "our DFT code", "known_error": "On layered crystals in our tests, it missed measured formation enthalpies by 0.08 eV per atom and volumes by 1.9% on average. Its competing phases and elements may have used any of our builds. Put on one zero, their energies agreed within 0.13 meV per atom in nine of ten, but about one magnetic run in fifty ended in another state."}, "notes": ["A learned potential took the relaxation's first steps, and DFT finished it. No distortion of lower symmetry was looked for, except any that an order of spins or orbitals brings, so the crystal may be unstable against one.", "The values with spin–orbit coupling rest on a further run, with no atom moved. All the others leave it out. In our tests on six compounds, our DFT code and VASP differed by 0.01 eV per atom on average in the coupling's effect on the formation energy.", "The hull is built from a list of measured and predicted phases of these elements, in the same method. Most of those were relaxed by a learned potential and then loosely by DFT, which in a few left the potential's cell as it was.", "In our tests the cohesive energies of 22 transition metals missed by 0.4 eV per atom on average, and a compound carries its elements' errors in proportion.", "The formation energy is relative to fcc Ir and solid I₂.", "In our tests on compounds of Rh, Ir, Pd, Pt or Au with oxygen or a halogen, the gap in r²SCAN+rVV10 was typically 30 to 50% narrower than HSE06's, which may itself be too wide."], "values": {"formation_energy_eV_per_atom": -0.195, "energy_above_hull_meV_per_atom": 0, "cohesive_energy_eV_per_atom": 3.18, "band_gap_eV": 1.51, "gap_is_direct": false, "least_direct_gap_eV": 1.63, "density_g_per_cm3": 7.26, "volume_Å3_per_atom": 32.75, "magnetic_order": "none", "formation_energy_with_spin_orbit_eV_per_atom": -0.167, "band_gap_with_spin_orbit_eV": 1.41, "least_direct_gap_with_spin_orbit_eV": 1.47, "dimensions_of_bonding": 2, "is_polar": false, "nearest_neighbours_Å": {"Ir–I": 2.67}, "neighbours": {"Ir": "6 I (3 at 2.67 and 3 at 2.68 Å) [IrI₆ octahedron, angles 85 to 92°]", "I": "2 Ir at 2.67 and 2.68 Å (95° apart)"}, "shortest_distances_of_other_pairs_Å": {"Ir–Ir": 3.94}, "lowest_mixture_of_other_formulas": [{"formula": "IrI4", "space_group": "C2/m", "share_of_atoms": 0.938, "formation_energy_eV_per_atom": -0.104, "structure_is_from": "Alexandria"}, {"formula": "Ir", "share_of_atoms": 0.062}], "energy_above_that_mixture_meV_per_atom": -98}, "measured": ["Measured on IrI3 (C2/m): band gap 1.49 eV (powder, 295 K, diffuse reflectance).", "Measured on IrI3 (monoclinic, C2/m): density 7.4 g/cm³."], "structure": {"cell": {"a": 6.827, "c": 19.474}, "sites": [["Ir", "6c", 0, 0, 0.166], ["I", "18f", 0.0023, 0.353, 0.4232]], "relaxed_in": "r²SCAN+rVV10", "before_relaxation": {"source": "a calculated one from the Alexandria database", "space_group": "R-3", "cell": {"a": 6.94, "c": 21.854}, "sites": [["Ir", "6c", 0, 0, 0.1665], ["I", "18f", 0.0004, 0.3573, 0.4315]]}}, "notes_on_the_results": {"notes": ["Through its 6 I, Ir shares edges with 3 Ir.", "The strongest bonds, judged by their lengths, form layers, and the shortest contact between those is I–I at 4.15 Å.", "Another structure of this formula, one built by analogy in space group Fddd, lies 4 meV per atom below the crystal, which counts as a tie, and has nearly the same volume.", "No moments survive from a start with parallel spins.", "The band gap is indirect, from the zone-boundary point k = (0.5, 0, 0.5) to a point near k = (0, 0.33, 1.33). The least direct gap lies at a point near k = (0.38, −0.36, 1.49). Here k is in the reciprocal axes of the conventional cell."]}, "run_times": {"relaxation_and_ground_state": ["The learned potential PET-MAD, first guess at the structure, which DFT may not use (8 atoms): 12 s on 4 vCPUs (AMD EPYC).", "Our DFT code, r²SCAN+rVV10 single point, 2 runs (8 atoms): 7 s (25 k-points) and 16 s (50 k-points, spin-polarised) on 4 vCPUs (Intel Xeon).", "Our DFT code, r²SCAN+rVV10 relaxation (8 atoms, 50 k-points, 7 steps): 20 s on 4 vCPUs (Intel Xeon).", "Our DFT code, r²SCAN+rVV10 relaxation (8 atoms, 196 k-points, 2 steps): 10 s on 16 vCPUs (Intel Xeon).", "Our DFT code, r²SCAN+rVV10 single point with band energies, 3 runs (8 atoms, 50 k-points): from 16 s (bands at 15 k-points) to 29 s (bands at 50 k-points) on 4 vCPUs (Intel Xeon), summing to 64 s.", "Our DFT code, r²SCAN+rVV10+SOC single point with band energies (8 atoms, 25 k-points, bands at 11 k-points): 6 s on 16 vCPUs (Intel Xeon).", "Together these used 12 vCPU-minutes."]}}